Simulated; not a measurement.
{"fragment": "cyclo[CH2CH2CH2CHCHCH]", "formula": "C6H9", "face": "hexagonal MoSi₂(10-11)", "about": "Part of a network of reactions for the thermal atomic layer deposition of MoSi2 on itself. The slab was cut from the crystal at rev-vdW-DF2's lattice (a = 4.612, c = 6.600 Å), and is 6.8 Å thick, with its lowest 45% of atoms held and Si outermost. In rev-vdW-DF2 it had the lowest surface energy, by only 0.7%, of 24 endings of 6 low-index faces that aren't polar, each in its smallest cell, at chemical potentials midway between those of the film's equilibria with its two neighbouring solids. In rev-vdW-DF2's tests of this slab with Cl, CO and an adatom, a finer k-mesh than the energies' moved an energy of adsorption by up to 0.02 eV (1.5%), a wider cell (where the site was the same) by 0.02 eV (1.3%), and more held layers by 0.03 eV (2.0%), where the percentages are of those energies' mean size. The solid MoSi2 of a cycle's reactions is the usual form, against which this one's static energy is +0.028 eV an atom in rev-vdW-DF2. The film is taken to be this form of the crystal, though it may grow in another, or be amorphous.", "method": "Plane-wave PAW DFT. rev-vdW-DF2 made the structures and vibrations, from starts that learned potentials proposed, and r²SCAN+rVV10, optB88-vdW and RPBE are single points on those structures. optB88-vdW is close kin to rev-vdW-DF2, so their agreement shows little, and RPBE has no dispersion, so it binds large fragments too weakly. A star marks what is adsorbed. Each fragment is alone in its cell on a clean face, where a film that grows is crowded and rough. Energies are electronic, with no zero-point energy unless they say so. The slab is Mo18Si42, with its lowest 27 atoms held, in a cell of 1.07 nm² by 25 Å, with a dipole correction. Its k-mesh is 2×2 shifted for structures and 3×3 for energies, which are extrapolated from a Gaussian smearing of 0.2 eV. Each energy had a search for lower electronic states. rev-vdW-DF2's also tested for a magnet, and the other methods have spin only where it found one. Free molecules and solids were relaxed in rev-vdW-DF2 too, in cells and meshes of their own, and each method has one cutoff for them and the slab. Atoms count as bonded within 1.22 times the sum of their covalent radii plus 0.1 Å, and hollows of different stacking aren't told apart. Wavenumbers are with the slab held still, so by the reduced mass the stretch of a bond to one of its atoms is too low, by up to about half where that atom is much the lighter.", "search": "The learned potential PET-MAD relaxed 112 starts, which were made by docking it at random sites. It then tried 96 changes to the lowest. Another learned potential relaxed 144 more starts. DFT relaxed 5 of the proposed structures.", "known_errors": ["Against 9 binding energies of H, O and small molecules on Ru, Rh and Ir, derived from measurements, the mean absolute error was 0.33 eV (29% of the mean size) in rev-vdW-DF2, 0.49 (43%) in r²SCAN+rVV10, 0.33 (29%) in optB88-vdW and 0.29 (25%) in RPBE. In rev-vdW-DF2, all of them were too strong. RPBE's error is mostly that of NH₃ and two alkanes, which it binds too weakly or not at all. In rev-vdW-DF2, 7 differences between them of over 0.2 eV (0.61 on average) were 25% off, and 100% had the right sign. So rev-vdW-DF2 missed our pass mark (0.2 eV and 25%, with differences under 50% off and 85% right in sign). Trends between faces are barely tested. No measured case had a halogen, a precursor or a large ligand, or was on Mo or a compound.", "A random 75 early fragments were searched again, about three times as hard and from another seed. In rev-vdW-DF2 that found a state over 0.1 eV lower (3% of a mean formation energy) in 6 of them, by at most 0.8 eV. The larger ones among them had had about 50 to 65 starts on PET-MAD, where later ones have 112."], "first_starts_that_became_something_else_on_PET-MAD": {"[CH]1[CH]2[CH2][CH2][CH2][CH]12*": 2}, "formation_energy_eV": {"reaction": "6 CH4(g) → cyclo[CH2CH2CH2CHCHCH]* + 7.5 H2(g)", "rev-vdW-DF2": 4.8, "r²SCAN+rVV10": 5.44, "optB88-vdW": 4.74, "RPBE": 6.58, "range": "1.84 eV, 34% of their mean size (0.70 eV without RPBE)", "signs": "agree"}, "in_rev-vdW-DF2": {"bonded": "C to 1 Si", "bonds_to_the_slab_Å": {"C3–Si(s)": [1.95]}, "own_bonds_Å": {"C1–C3": 1.5, "C3–C5": 1.54, "C5–C8": 1.53, "C8–C11": 1.53, "C1–C14": 1.35, "C11–C14": 1.5}, "bader_charge_e": -0.53, "bader_charges_e": {"C1": -0.07, "C3": -0.58, "C5": 0.05, "C8": 0.04, "C11": 0.04, "C14": -0.04}, "work_function_eV": {"clean": 5.07, "with_it": 4.43}, "largest_move_of_a_slab_atom_Å": 0.37, "poses_and_their_eV_above_it_on_the_structures_mesh": [["C to 1 Si", 0.0], ["C to 1 Si", 0.03], ["C to 1 Si (×3)", 0.08], ["C to 1 Si (×3)", 0.11]], "structure_Å": "C1 0.00 0.00 2.26; H2 0.91 0.57 2.05; C3 0.00 -1.45 1.89; H4 0.98 -1.89 2.11; C5 -1.12 -2.23 2.60; H6 -1.24 -3.23 2.15; H7 -0.82 -2.38 3.65; C8 -2.45 -1.46 2.55; H9 -2.77 -1.36 1.50; H10 -3.24 -2.05 3.06; C11 -2.34 -0.06 3.17; H12 -3.20 0.56 2.84; H13 -2.42 -0.11 4.27; C14 -1.06 0.62 2.82; H15 -0.97 1.68 3.07; Si(s) -0.12 -1.40 -0.06"}, "run_times": ["a search for a fragment's poses with the learned potential PET-MAD (75 atoms): 692 s on 16 vCPUs (Intel Xeon).", "relaxations with a learned potential, and not DFT (75 atoms): 24 s on one shared H100.", "rev-vdW-DF2 relaxation of a slab, 6 runs (60 to 75 atoms): 35 to 361 s each on 16 vCPUs (AMD EPYC, Intel Xeon).", "rev-vdW-DF2 single point on a slab, with a search for lower electronic states, 4 runs (60 to 75 atoms): 21 to 339 s each on 16 vCPUs (AMD EPYC, Intel Xeon).", "r²SCAN+rVV10 single point on a slab, with a search for lower electronic states, 2 runs (60 to 75 atoms): 94 to 130 s each on 16 vCPUs (Intel Xeon).", "optB88-vdW single point on a slab, with a search for lower electronic states, 2 runs (60 to 75 atoms): 38 to 109 s each on 16 vCPUs (Intel Xeon).", "RPBE single point on a slab, with a search for lower electronic states, 2 runs (60 to 75 atoms): 32 to 33 s each on 16 vCPUs (Intel Xeon).", "rev-vdW-DF2 force constants of an adsorbate by finite differences in the DFT code, 3 runs (75 atoms): 294 to 412 s each on 16 vCPUs (AMD EPYC, Intel Xeon)."]}